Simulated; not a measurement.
{"formula": "FrSbO(OH)4", "space_group": "P-1", "property": "electric field gradients and quadrupole couplings", "method": {"name": "r²SCAN", "program": "dft", "known_error": "In our tests on 74 crystals, 83 quadrupole couplings of various elements lay typically 10% from the measured ones, and within 25% four times in five, though small ones can be far off."}, "notes": ["The gradients are for atoms at rest. Vzz is the tensor's principal value of largest size. A coupling is the size of eQVzz/h, for the isotope's tabulated quadrupole moment Q (Stone, IAEA, INDC(NDS)-0833, 2021). A site's number counts its element's sites in the structure's order.", "Spin–orbit coupling is left out, which can move the gradients at and beside Sb. In our tests it moved some heavy elements' by next to nothing, and Bi's in Bi₂Se₃ by over half.", "We haven't compared a gradient at Fr with measurement, so the known error doesn't cover it.", "Our tests had no ²H. Where water or a CH₃, NH₃ or NH₄ group turns, a measured coupling is an average, and can be far smaller.", "The remaining notes are on the crystal's structure and ground state.", "Nearly all the compounds of Fr from which the hull is built are copies of like elements' compounds, so a missing competing phase is likelier than usual.", "The gap in r²SCAN is typically 20 to 30% too narrow, by our tests."], "caution": "Some of these results are doubtful; see the notes after them.", "structure": {"cell": {"a": 6.631, "b": 6.649, "c": 7.553, "alpha": 88.82, "beta": 109.73, "gamma": 113.04}, "sites": [["Fr", "2i", 0.1661, 0.0062, 0.2897], ["Sb", "2i", 0.4579, 0.6271, 0.139], ["O", "2i", 0.2196, 0.5472, 0.261], ["O", "2i", 0.2511, 0.7261, 0.9303], ["O", "2i", 0.3196, 0.3259, 0.9973], ["O", "2i", 0.3382, 0.4614, 0.6363], ["O", "2i", 0.3757, 0.0698, 0.7296], ["H", "2i", 0.0873, 0.6189, 0.8749], ["H", "2i", 0.2836, 0.5514, 0.6909], ["H", "2i", 0.2785, 0.5162, 0.3917], ["H", "2i", 0.3465, 0.9579, 0.8159]], "relaxed_in": "r²SCAN", "starting_structure": "a guess, made by putting other elements into another crystal's structure, with its cell estimated from like compounds, by learned potentials and a fit to DFT's volumes"}, "values": {"sites": {"Fr": {"Vzz_1e21_V_per_m2": 3.56, "asymmetry": 0.98}, "Sb": {"Vzz_1e21_V_per_m2": 5.05, "asymmetry": 0.89, "Vzz_axis": "towards a neighbouring O", "isotope": "121Sb", "quadrupole_coupling_size_MHz": 66.4, "highest_NQR_line_MHz": 17.9}, "O1": {"Vzz_1e21_V_per_m2": -11.1, "asymmetry": 0.95, "isotope": "17O", "quadrupole_coupling_size_MHz": 6.9, "highest_NQR_line_MHz": 1.84}, "O2": {"Vzz_1e21_V_per_m2": -11.0, "asymmetry": 0.97, "isotope": "17O", "quadrupole_coupling_size_MHz": 6.8, "highest_NQR_line_MHz": 1.81}, "O3": {"Vzz_1e21_V_per_m2": -8.98, "asymmetry": 0.95, "isotope": "17O", "quadrupole_coupling_size_MHz": 5.56, "highest_NQR_line_MHz": 1.48}, "O4": {"Vzz_1e21_V_per_m2": -12.4, "asymmetry": 0.91, "isotope": "17O", "quadrupole_coupling_size_MHz": 7.67, "highest_NQR_line_MHz": 2.06}, "O5": {"Vzz_1e21_V_per_m2": -11.3, "asymmetry": 0.97, "isotope": "17O", "quadrupole_coupling_size_MHz": 6.98, "highest_NQR_line_MHz": 1.86}, "H1": {"Vzz_1e21_V_per_m2": 3.46, "asymmetry": 0.08, "isotope": "2H", "quadrupole_coupling_size_MHz": 0.239, "highest_NQR_line_MHz": 0.184}, "H2": {"Vzz_1e21_V_per_m2": 4.13, "asymmetry": 0.09, "isotope": "2H", "quadrupole_coupling_size_MHz": 0.285, "highest_NQR_line_MHz": 0.221}, "H3": {"Vzz_1e21_V_per_m2": 3.42, "asymmetry": 0.07, "isotope": "2H", "quadrupole_coupling_size_MHz": 0.236, "highest_NQR_line_MHz": 0.181}, "H4": {"Vzz_1e21_V_per_m2": 3.32, "asymmetry": 0.08, "isotope": "2H", "quadrupole_coupling_size_MHz": 0.23, "highest_NQR_line_MHz": 0.177}}}, "ground_state": {"method": "r²SCAN", "program": "dft", "energy_above_hull_meV_per_atom": 0, "magnetic_order": "none"}, "notes_on_the_results": {"notes": ["By Löwdin's projections, Sb's p orbital along the axis of Vzz holds 0.58 electrons, and the two across it 0.58 each on average. These counts move charge from anions to cations, so they compare only between sites with like neighbours, and to about 0.03 electron. In our tests an imbalance of under 0.2 electron followed the gradient poorly.", "Where the asymmetry is near 1, Vzz's sign and axis say little."]}, "run_times": {"this_property": ["r²SCAN single point with electric field gradients (22 atoms, 150 k-points): 22 s on 16 vCPUs (Intel Xeon).", "r²SCAN single point (22 atoms, 150 k-points): 40 s on 16 vCPUs (Intel Xeon).", "Together these used 17 vCPU-minutes."]}}